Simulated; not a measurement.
{"formula": "Tl2In3Br8", "space_group": "C2/m", "property": "relaxed structure and formation energy", "method": {"name": "r²SCAN+rVV10", "program": "our DFT code"}, "notes": ["A learned potential took the relaxation's first steps, and DFT finished it. No distortion of lower symmetry was looked for, except any that an order of spins or orbitals brings, so the crystal may be unstable against one.", "The values with spin–orbit coupling rest on a further run, with no atom moved. All the others leave it out. In our tests on six compounds, our DFT code and VASP differed by 0.01 eV per atom on average in the coupling's effect on the formation energy.", "The hull is built from a list of measured and predicted phases of these elements, in the same method. Most of those were relaxed by a learned potential and then loosely by DFT, which in a few left the potential's cell as it was.", "Without spin–orbit coupling, which lowers free atoms of Tl, Pb, Bi and Po, the cohesive energy is too high.", "The states at the Fermi level are averaged over about 0.1 eV.", "A label such as In1 counts that element's sites, in the structure's order.", "The formation energy is relative to hcp Tl, fcc In and solid Br₂.", "Our list of phases has no other structure of this formula, so none was compared."], "caution": "Some of these results are doubtful; see the notes after them.", "structure": {"cell": {"a": 13.029, "b": 7.344, "c": 8.771, "beta": 93.22}, "sites": [["Tl", "4i", 0.3082, 0, 0.8935], ["In", "2a", 0, 0, 0], ["In", "4h", 0, 0.2091, 0.5], ["Br", "4i", 0.1618, 0, 0.196], ["Br", "4i", 0.3631, 0, 0.5379], ["Br", "8j", 0.0857, 0.2537, 0.8249]], "relaxed_in": "r²SCAN+rVV10", "before_relaxation": {"source": "a calculated one from the Alexandria database", "space_group": "C2/m", "cell": {"a": 14.036, "b": 7.567, "c": 8.761, "beta": 93.61}, "sites": [["Tl", "4i", 0.2937, 0, 0.8981], ["In", "2a", 0, 0, 0], ["In", "4h", 0, 0.2112, 0.5], ["Br", "4i", 0.1518, 0, 0.2017], ["Br", "4i", 0.3749, 0, 0.5501], ["Br", "8j", 0.0873, 0.2493, 0.8295]]}}, "values": {"formation_energy_eV_per_atom": -0.894, "energy_above_hull_meV_per_atom": 54, "cohesive_energy_eV_per_atom": 2.78, "band_gap_eV": 0.0, "states_at_fermi_level_per_eV_per_atom": 0.21, "unenhanced_sommerfeld_coefficient_mJ_per_K2_per_mol_of_atoms": 0.5, "density_g_per_cm3": 5.52, "volume_Å3_per_atom": 32.23, "magnetic_order": "none", "formation_energy_with_spin_orbit_eV_per_atom": -0.864, "band_gap_with_spin_orbit_eV": 0.0, "states_at_fermi_level_with_spin_orbit_per_eV_per_atom": 0.21, "dimensions_of_bonding": 3, "is_polar": false, "nearest_neighbours_Å": {"In–Br": 2.64, "Tl–Br": 3.24}, "neighbours": {"Tl": "8 Br at 3.24 to 3.78 Å [2 more Br at 4.12 Å]", "In1": "6 Br (2 at 2.64 and 4 at 2.70 Å) [InBr₆ octahedron]", "In2": "4 Br (2 at 2.81 and 2 at 3.02 Å) and 1 In at 3.07 Å [InBr₄, all to one side, with angles of 80, 81, 91 and 168°]", "Br1": "1 In at 2.64 Å and 3 Tl (1 at 3.35 and 2 at 3.78 Å)", "Br2": "2 In at 2.81 Å (99° apart) and 1 Tl at 3.24 Å", "Br3": "2 In at 2.70 and 3.02 Å and 2 Tl at 3.30 and 3.47 Å"}, "lowest_mixture_of_other_formulas": [{"formula": "TlInBr3", "space_group": "P-3", "share_of_atoms": 0.769, "formation_energy_eV_per_atom": -0.956, "structure_is_by_analogy": true}, {"formula": "InBr3", "space_group": "C2/m", "share_of_atoms": 0.128, "formation_energy_eV_per_atom": -1.007, "structure_is_from": "the Materials Project"}, {"formula": "In7Br9", "space_group": "Pa-3", "share_of_atoms": 0.103, "formation_energy_eV_per_atom": -0.812, "structure_is_from": "the Materials Project"}], "energy_above_that_mixture_meV_per_atom": 54}, "notes_on_the_results": {"notes": ["Through its 8 Br, Tl shares faces with 2 Tl and 1 In, edges with 2 In, and corners with 2 Tl and 6 In. Through its 6 Br, In1 shares faces with 2 Tl, edges with 4 Tl, and corners with 4 In (In–Br–In 109°). Through its 4 Br, In2 shares an edge with 1 In, and corners with 6 Tl and 2 In (In–Br–In 109°).", "No moments survive from a start with parallel spins.", "In our runs, under 1% of the halogen-rich crystals that began from a measured structure were metals without moments. So the real crystal may distort, split its valences or take moments, and have a gap, though HSE06 seldom opened one in such a metal's own structure."], "on_the_method": {"known_error": "On compounds with a large volume per atom in our tests, it missed measured formation enthalpies by 0.06 eV per atom and volumes by 1.7% on average. Its competing phases and elements may have used any of our builds. Put on one zero, their energies agreed within 0.13 meV per atom in nine of ten, but about one magnetic run in fifty ended in another state."}}, "run_times": {"relaxation_and_ground_state": ["The learned potential PET-MAD, first guess at the structure, which DFT may not use (13 atoms): 11 s on 4 vCPUs (Intel Xeon).", "Our DFT code, r²SCAN+rVV10 single point, 2 runs (13 atoms, spin-polarised): 6 s (48 k-points, light settings) and 11 s (30 k-points) on 16 vCPUs (Intel Xeon).", "Our DFT code, r²SCAN+rVV10 single point (13 atoms, 48 k-points, light settings): 12 s on 4 vCPUs (Intel Xeon).", "Our DFT code, r²SCAN+rVV10 relaxation, 2 runs (13 atoms): 11 s (240 k-points, 2 steps) and 24 s (90 k-points, 9 steps) on 16 vCPUs.", "Our DFT code, r²SCAN+rVV10 single point with band energies (13 atoms, 120 k-points, bands at 168 k-points): 18 s on 16 vCPUs (Intel Xeon).", "Our DFT code, r²SCAN+rVV10 single point with density of states (13 atoms, 48 k-points, 384-point k-mesh for the density of states): 13 s on 16 vCPUs (Intel Xeon).", "Our DFT code, r²SCAN+rVV10+SOC single point with density of states (13 atoms, 48 k-points, 384-point k-mesh for the density of states): 66 s on 16 vCPUs (Intel Xeon).", "Together these used 41 vCPU-minutes."]}}